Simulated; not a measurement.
{"formula": "Cu3Ge", "space_group": "Pm-3m", "property": "Bader charges", "method": {"name": "r²SCAN, with Bader's analysis of the density", "program": "our DFT code", "known_error": "In our tests on over 100 crystals, our DFT code's and VASP's mean charges of an element differed by 0.01 e in the median, and by about 0.3 e at most, in perchlorates, where our DFT code's match a calculation with all the electrons."}, "notes": ["A Bader charge is not an oxidation state: in a salt it's usually smaller, and in an alloy it also counts how the atoms share the space.", "Our own script averages the atoms' charges, and gives any maximum of the density on a bond between two like atoms of a non-metal or metalloid to those atoms.", "Electrons between the atoms, as in an electride, count as an atom's unless the density has a maximum there."], "values": {"mean_charges_e": {"Cu": 0.04, "Ge": -0.11}, "mean_basin_volumes_Å3": {"Cu": 11.6, "Ge": 14.9}}, "structure": {"cell": {"a": 3.673}, "sites": [["Cu", "3c", 0, 0.5, 0.5], ["Ge", "1a", 0, 0, 0]], "relaxed_in": "r²SCAN", "starting_structure": "a calculated one from the Open Quantum Materials Database"}, "ground_state": {"method": "r²SCAN", "program": "our DFT code", "energy_above_hull_meV_per_atom": 34, "magnetic_order": "none"}, "notes_on_the_results": {"notes": ["The remaining notes are on the crystal's structure and ground state.", "Another structure of this formula, one from the Materials Project in space group Pmmn, lies 19 meV per atom below the crystal."]}, "run_times": {"this_property": ["Our DFT code, r²SCAN single point with Bader charges (4 atoms, 4,394 k-points): 9 s on 4 vCPUs (AMD EPYC)."]}}